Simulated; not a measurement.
{"formula": "BP", "space_group": "F-43m", "property": "relaxed structure and ground state", "method": {"name": "r²SCAN0", "program": "dft", "in_general": "The crystal is relaxed with density functional theory in a plane-wave PAW code, using r²SCAN0, a hybrid of r²SCAN with a quarter of exact exchange, with spin. DFT starts from a learned potential's guess (PET-MAD or PET-OMat) where that lies near the starting structure, and from the starting structure too where the guess goes far. A few collinear magnetic orders are tried wherever a moment survives, and the relaxation keeps the starting symmetry unless such an order lowers it. All this is at 0 K, for perfectly ordered crystals, without zero-point energy, spin–orbit coupling, a Hubbard U or long-range dispersion forces. Here r²SCAN relaxes each crystal first and searches its magnetic orders. r²SCAN0 then relaxes it again on a coarser k-mesh, and its energy is corrected to the usual mesh by the change that r²SCAN shows between the two. In HSE06, where we tested it, that leaves an error of about 2 meV per atom in an insulator, and up to 20 in a metal. Where both functionals give a crystal no moments and a gap of over 0.15 eV, and r²SCAN shows that the coarser mesh displaces its structure, that is corrected in the same way."}, "structure": {"cell": {"a": 4.52}, "sites": [["B", "4a", 0, 0, 0], ["P", "4c", 0.25, 0.25, 0.25]], "relaxed_in": "r²SCAN0", "starting_structure": "a measured one from the Crystallography Open Database", "before_relaxation": {"space_group": "F-43m", "cell": {"a": 4.55}, "sites": [["B", "4a", 0, 0, 0], ["P", "4c", 0.25, 0.25, 0.25]]}}, "values": {"volume_Å3_per_atom": 11.54, "density_g_per_cm3": 3.01, "formation_energy_eV_per_atom": -0.518, "band_gap_eV": 2.71, "least_direct_gap_eV": 5.1, "magnetic_order": "none"}, "measured": ["Measured at an unlisted temperature: a = 4.538 Å (Wyckoff, Crystal Structures, volume 1, 1963; COD 9008835). The relaxed volume is 1.2% smaller.", "The calculation began from the structure of COD 1541726 (Nature (London) 179, 1075, 1957)."], "notes_on_the_results": {"notes": ["Relaxed BP: space group F-43m, 2 atoms in the primitive cell, 11.54 Å³ per atom, 3.01 g/cm³", "Neighbours: B has 4 P at 1.96 Å. P has 4 B at 1.96 Å.", "Formation energy: −0.518 eV per atom, from α-rhombohedral B (space group R-3m) and black P (space group Cmce; measured enthalpies start from red P or else from white P, which lies higher).", "Magnetism: no moments.", "r²SCAN had relaxed the crystal to 11.67 Å³ per atom.", "Band gap (r²SCAN0): 2.71 eV, indirect, from Γ to a point near k = (0.83, 0, 0). The least direct gap is 5.10 eV, at Γ. On this structure r²SCAN's gap is 1.39 eV, and its least direct gap is 3.62 eV. Here k is in the reciprocal axes of the conventional cell."]}, "run_times": {"this_calculation": ["r²SCAN single point, 4 runs (2 atoms): from 1 s (12×12×12 k-mesh) to 2 s (7×7×7 k-mesh, spin-polarised) on 4 vCPUs (Intel Xeon), summing to 5 s.", "r²SCAN relaxation (2 atoms, 7×7×7 k-mesh, 4 steps): 2 s on 4 vCPUs (Intel Xeon 6975P-C).", "r²SCAN0 relaxation (2 atoms, 6×6×6 k-mesh, 4 steps): 6 s on 16 vCPUs (Intel Xeon).", "r²SCAN single point with band energies, 2 runs (2 atoms, 7×7×7 k-mesh): 1 s (bands at 97 k-points) and 1 s (bands at 13 k-points) on 4 vCPUs (Intel Xeon).", "r²SCAN0 single point with band energies (2 atoms, 9×9×9 k-mesh, bands at 2 k-points): 6 s on 16 vCPUs (Intel Xeon).", "Together these used 3.8 vCPU-minutes."]}}